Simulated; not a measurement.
{"property": "capture of carriers at a defect's level", "host": "crystalline InGaZnO₄, with Ga and Zn ordered in rows", "formula": "InGaZnO4", "space_group": "P2/m", "defect": "Li on a site of Zn next to a vacancy of Zn", "symbol": "Li_Zn–v_Zn", "level": "(-2/-3)", "series": ["Capture at the levels of Li_Zn–v_Zn in crystalline InGaZnO₄, with Ga and Zn ordered in rows", "Capture at the (-2/-3) level of Li_Zn in crystalline InGaZnO₄, with Ga and Zn ordered in rows, alone and with a neighbouring defect", "Capture at the (-2/-3) level of v_Zn in crystalline InGaZnO₄, with Ga and Zn ordered in rows, alone and with a neighbouring defect"], "method": "Every value is calculated by DFT, and not measured, in our plane-wave PAW DFT code. Each is under its method's name: the screened hybrid HSE06; DD-r²SCAN, which is r²SCAN with a share of 1/ε∞ = 0.247 of unscreened exact exchange; the middle-range hybrid HISS; or plain r²SCAN, whose gap is too narrow. The cell has 168 sites, on r²SCAN's lattice, with one mean-value k-point and smooth cutoffs centred on 510 eV (HSE06 and HISS) and 540 eV (DD-r²SCAN and r²SCAN). Each charge's start came from a search of many sites, shapes and spins in r²SCAN and HSE06, on an earlier build. HSE06 relaxed those starts. To find two states that a downhill path joins, one charge's structure is then given the other charge and relaxed. Each method relaxed both states at those spins, and followed each along the line through the minima, with closed shells kept unpolarised. Lower electronic states were searched for at both minima's structures, and not at the other points. The points take a looser SCF tolerance than the default, which moved a test's energy by under 0.2 meV. Where the carrier leaves its orbital on the defect, the difference of the two curves is extended as a straight line. Levels have Kumagai and Oba's correction (Phys. Rev. B 89, 195205), and count from that method's own band edges. The ions beyond the cell are added, as a second vibration that a point charge displaces, to the relaxation energies, Huang–Rhys factors, light, barriers and cross-sections. Cross-sections follow Alkauskas, Yan and Van de Walle (Phys. Rev. B 90, 075202), on each method's anharmonic curves. All take HSE06's electron–phonon coupling with the bands within 26 meV of the edge, uncorrected for the cell's charge, and a point charge's Sommerfeld factor at HSE06's harmonic mean mass. That analysis is by our own code. There is no spin–orbit coupling, dispersion term, vibrational entropy or narrowing of the gap by vibrations.", "lab_check": {"result": "This kind missed most of the marks that were set before it was compared with measurements. Only its levels passed. The figures are HSE06's, mostly for Si, Ge and GaN, and no gate oxide or silicon nitride was checked.", "levels": "Passed in HSE06 and DD-r²SCAN, and missed in the other two. 55 of 57 were found, and missed by 0.13 eV on average (10% of the gap), and by up to 0.67. DD-r²SCAN's missed by 0.13, HISS's by 0.18 and r²SCAN's by 0.28. Differences within a host missed by 0.14 eV, which is 90% of their mean size, though those over 0.2 eV had the right sign in 93% of pairs. The only three in oxides (Ga₂O₃ and ZnO) were all about 0.4 eV too shallow (34 to 71% of their depth). HSE06's gaps of GaN and AlN are 8% too narrow, and the other hybrids' 5 to 16% too wide. Oxides' gaps may be further off.", "relaxation_energies": "Missed. 20 were too large by 0.17 eV on average (53% of the measured mean), as an offset and not a factor, and the other hybrids' were larger still. In GaN about 0.07 eV of that comes from how the measured ones are defined. Changes within a host were good to 28%, and those over 0.1 eV had the right sign in 96% of pairs. Ten phonon energies were 37% too low, largely as they leave out the ions beyond the cell.", "light": "Missed. All 16 energies were too low, by 0.45 eV on average (17%; DD-r²SCAN's missed by 12% and HISS's by 11%) and by up to 1.3 in ZnO, though changes over 0.2 eV within a host all had the right sign. Ten widths in GaN were within 11% on average, but their order was unreliable.", "cross_sections": "Missed badly. 30 of 44 got a value. The 16 that release under three times their relaxation energy were off by a median factor of 10, and by up to 10⁵. The other 14 were off by a median factor of about 6,000, and by up to 10¹⁰ or more, nearly all too low, as were all 7 at attractive centres.", "barriers": "Missed. The cross-sections' own had a value for only 11, which missed by 0.02 eV on average, or as much as their size. Of the 16 classical barriers on the curves, 8 were under 0.1 eV, and the rest were 0.12 to 2.3 eV. So a high barrier or a small cross-section here doesn't show that the real capture is slow."}, "known_error": "A random sample, of 69 levels of 25 defects, was repeated in HSE06 in a cell about twice as large, at one k-point. In gaps over 2 eV the levels moved by 0.3% of the gap on average, the relaxation energies by 1.5% of their mean and the barriers by 5% of theirs. In narrower gaps those were 1.3%, 7% and 27%, the last mostly in a few cases. Cross-sections typically moved under twofold, but at worst by over 10⁵ (in Ge). By the later, fuller set of those repeats, about one in nine distances between the minima, and one in seven Huang–Rhys factors, moved by 10% or more. Searching 26 crossings in all coordinates changed their barriers by about 20% of their mean, and lowered 5 by over 0.1 eV. In a small cell, VASP's HSE06 repeated 172 sums of the two relaxation energies to 0.3% of their mean in the wider gaps, and to 0.5% in the narrower. In one more it ended in another electronic state, and was 55% higher. A barrier that rests on an extended curve is rough. Searching 61 defects again, with three times the random moves, found a lower state at 7 of their 183 stable charges (4%).", "definitions": "Q is the mass-weighted distance along the straight line from the higher charge's minimum (x = 0) to the lower's (x = 1). A charge's relaxation energy is its energy at the other's structure above its own minimum. Its phonon energy is from the cell's curvature along Q about that minimum, and its Huang–Rhys factor counts the phonons in its relaxation. A barrier on the curves is the least classical energy at which the two states meet, with the carrier at its band's edge. Tunnelling or a crossing off the line can make a real activation energy far lower, and a repulsive centre's field adds to it. Marcus's is (released − λ)²/4λ, for the mean relaxation energy λ, where the two are within twofold. A capture is inverted if it releases more than the final charge's relaxation energy. Light's energies are vertical ones, between the level and that band's edge. They're given where they lie in the gap and both charges keep the carrier on the defect, and don't show that it glows. A width is at half height, for a Gaussian. It takes one vibration along the line for all those in the cell, and so is narrower than they would give wherever soft and stiff ones both take part. A cross-section is for direct capture by many phonons alone, into one final structure, and is the coefficient over √(3kT/m), with the density-of-states mass. It leaves out capture through excited or hydrogen-like states, other vibrations, Auger capture and light, so a real one can be far larger. The carrier is taken to be in its band, though many oxides trap holes by themselves. A host's atom between the sites, with an empty site beside it, has sometimes just swung aside by about 1 Å, with its bonds whole. A small v is a vacancy.", "notes_with_values_in_HSE06_unless_they_name_another_method": ["Some of these results are doubtful; see the notes after them."], "band_gap_eV": {"HSE06": 3.02, "DD-r²SCAN": 4.08, "HISS": 4.04, "r²SCAN": 1.79}, "level_above_valence_band_eV": {"HSE06": 1.82, "DD-r²SCAN": 2.52, "HISS": 2.43, "r²SCAN": 0.93}, "distance_between_the_minima_u½Å": {"HSE06": 3.55, "DD-r²SCAN": 3.66, "HISS": 3.77, "r²SCAN": 2.97}, "longest_move_of_an_atom_Å": {"HSE06": 0.28, "DD-r²SCAN": 0.28, "HISS": 0.3, "r²SCAN": 0.22}, "part_of_each_relaxation_energy_from_ions_beyond_the_cell_eV": 0.26, "states": [{"charge": -2, "net_spin_μB": 1, "structure_in_HSE06": "One Li lies on a 5-fold site of Zn, with 5 O at 1.92 to 2.46 Å. A 5-fold site of Zn is empty, 3.35 Å from the Li.", "relaxation_is_a_rough_one_from_an_extended_curve_in": "r²SCAN", "relaxation_energy_eV": {"HSE06": 1.08, "DD-r²SCAN": 1.34, "HISS": 1.47, "r²SCAN": 0.5}, "phonon_energy_meV": {"HSE06": 25, "DD-r²SCAN": 25, "HISS": 26, "r²SCAN": 21}, "Huang_Rhys_factor": {"HSE06": 37.0, "DD-r²SCAN": 46.0, "HISS": 51.0, "r²SCAN": 15.0}}, {"charge": -3, "net_spin_μB": 0, "structure_in_HSE06": "One Li lies on a 5-fold site of Zn, with 4 O at 1.88 to 2.06 Å. A 5-fold site of Zn is empty, 3.26 Å from the Li.", "relaxation_energy_eV": {"HSE06": 1.46, "DD-r²SCAN": 1.57, "HISS": 1.66, "r²SCAN": 1.09}, "phonon_energy_meV": {"HSE06": 33, "DD-r²SCAN": 34, "HISS": 35, "r²SCAN": 31}, "Huang_Rhys_factor": {"HSE06": 40.0, "DD-r²SCAN": 42.0, "HISS": 44.0, "r²SCAN": 31.0}}], "electron_capture": {"reaction": "Li_Zn–v_Zn(-2) + e⁻ → Li_Zn–v_Zn(-3)", "centre": "repulsive", "energy_released_eV": {"HSE06": 1.2, "DD-r²SCAN": 1.56, "HISS": 1.62, "r²SCAN": 0.86}, "barrier_on_the_curves_eV": {"HSE06": 0.01, "DD-r²SCAN": 0.0, "HISS": 0.0, "r²SCAN": 0.01}, "Marcus's_barrier_eV": {"HSE06": 0.0, "DD-r²SCAN": 0.0, "HISS": 0.0}, "absorbed_light_that_frees_the_carrier_eV": {"HSE06": 2.28, "DD-r²SCAN": 2.9, "HISS": 3.08}, "doubts_on_the_cross_section": "The coupling along the line is very weak, as it is where symmetry forbids it, so other vibrations, or a band just past the edge, may carry the capture. The coupling was taken at a minimum beyond the stretch over which the curves follow one orbital, so it may be another orbital's.", "direct_multiphonon_cross_section_at_300_K_cm²": {"HSE06": 2.9e-19, "DD-r²SCAN": 5.1e-19, "HISS": 5.1e-19, "r²SCAN": 2e-19}, "its_range_among_the_hybrids_in_decades": 0.2, "in_HSE06": {"coupling_eV_per_u½Å": 0.0038, "coupling_taken_at": "Li_Zn–v_Zn(-3)", "Sommerfeld_factor_at_300_K": 0.0024, "coefficient_at_300_K_cm³_per_s": 6.7e-12, "cross_section_cm²": {"150 K": 5e-20, "450 K": 5.9e-19}, "its_activation_energy_near_300_K_eV": 0.05}}, "hole_capture": {"reaction": "Li_Zn–v_Zn(-3) + h⁺ → Li_Zn–v_Zn(-2)", "centre": "attractive", "energy_released_eV": {"HSE06": 1.82, "DD-r²SCAN": 2.52, "HISS": 2.43, "r²SCAN": 0.93}, "barrier_rests_on_an_extended_curve_in": "HSE06, DD-r²SCAN, HISS and r²SCAN", "Marcus's_barrier_eV": {"HSE06": 0.06, "DD-r²SCAN": 0.19, "HISS": 0.12}, "emitted_light_eV": {"HSE06": 0.74, "DD-r²SCAN": 1.18, "HISS": 0.96}, "its_width_at_0_K_eV": {"DD-r²SCAN": 0.47, "HISS": 0.5}, "doubts_on_the_cross_section": "A value over 2.1e-14 cm² passes what s-wave scattering allows at 300 K, so it only shows that the capture is very fast.", "direct_multiphonon_cross_section_at_300_K_cm²": {"HSE06": 3.1e-14, "DD-r²SCAN": 3.8e-17, "HISS": 2e-15, "r²SCAN": 4.7e-14}, "its_range_among_the_hybrids_in_decades": 2.9, "in_HSE06": {"coupling_eV_per_u½Å": 0.017, "coupling_taken_at": "Li_Zn–v_Zn(-2)", "Sommerfeld_factor_at_300_K": 53.0, "coefficient_at_300_K_cm³_per_s": 2.5e-07, "cross_section_cm²": {"150 K": 3e-14, "450 K": 3.8e-14}, "its_activation_energy_near_300_K_eV": 0.01}}, "agreement_between_methods": {"the_level_lies": {"in the gap's upper half": "HSE06, DD-r²SCAN, HISS and r²SCAN"}, "the_lower_barrier_on_the_curves_is": {"the electron's": "HSE06, DD-r²SCAN, HISS and r²SCAN"}, "the_electron's_capture_is": {"not inverted": "HSE06, DD-r²SCAN, HISS and r²SCAN"}, "the_hole's_capture_is": {"inverted": "HSE06, DD-r²SCAN, HISS and r²SCAN"}, "range_of_λ_among_the_hybrids_as_percent_of_its_mean": 20}, "atoms_in_HSE06": {"orbital_that_takes_the_carrier": "By Löwdin's projections at x = 0.5 and one k-point, which can make like atoms differ, it has 75% on O2 (mostly p), 6% on O8 (mostly p) and 5% on O10 (mostly p), and 2% on the half of the atoms that is furthest from the defect.", "bonds_and_near_distances_that_change_most_Å_from_-2_to_-3": ["Ga1–O2 2.254 → 1.902", "O11–Ga1 1.922 → 2.130", "O5–O2 3.191 → 3.290", "Ga2–O2 1.889 → 1.792", "O2–Li1 1.962 → 1.875", "O3–Li1 1.980 → 2.058", "Ga2–O10 2.149 → 2.216", "O5–O9 4.511 → 4.569", "O9–O6 2.838 → 2.879"], "shortest_distances_between_a_vacancy's_neighbours_Å": ["O–O 2.84 → 2.88 (2.72 in the perfect crystal)", "O–O 2.94 → 2.92 (2.72 in the perfect crystal)", "O–O 3.12 → 3.15 (2.92 in the perfect crystal)", "O–O 3.16 → 3.17 (2.97 in the perfect crystal)", "O–O 3.19 → 3.29 (3.07 in the perfect crystal)", "O–O 3.25 → 3.26 (3.07 in the perfect crystal)"], "columns": "atom | place at x = 0, in Å from the defect's middle | move to x = 1, in Å | moments at x = 0 and 1, in μB | Bader charges likewise", "nearest_atoms": ["Li1 | -0.87 1.43 -0.04 | 0.12 -0.04 0.04 | 0.01 0.00 | 0.90 0.90", "O1 | -0.82 1.41 -1.95 | 0.00 0.00 0.02 | 0.00 0.00 | -1.33 -1.33", "O2 | 0.88 0.67 0.41 | 0.03 0.01 0.08 | 0.84 0.00 | -0.79 -1.37", "O3 | -2.53 0.42 0.33 | 0.00 0.00 0.00 | 0.00 0.00 | -1.37 -1.37", "O4 | -0.71 3.36 0.46 | -0.01 0.02 0.02 | 0.00 0.00 | -1.37 -1.37", "O5 | 0.84 -1.44 -1.99 | 0.00 -0.04 -0.01 | 0.01 0.00 | -1.25 -1.25", "O6 | 2.69 -2.39 0.51 | 0.01 -0.01 0.00 | 0.00 0.00 | -1.32 -1.32", "O7 | -0.98 -2.49 0.37 | -0.01 -0.01 0.01 | 0.00 0.00 | -1.32 -1.32", "O8 | -0.65 1.45 2.42 | -0.07 0.03 0.12 | 0.04 0.00 | -1.33 -1.35", "O9 | 0.97 -1.37 2.52 | 0.00 0.00 0.05 | 0.00 0.00 | -1.33 -1.33", "Ga1 | 0.91 0.46 2.65 | -0.01 0.04 -0.27 | 0.01 0.00 | 1.99 1.99", "Ga2 | 2.58 1.45 0.11 | -0.07 -0.03 0.03 | 0.02 0.00 | 1.98 1.96", "O10 | 2.48 1.41 2.25 | 0.09 0.03 0.10 | 0.04 0.00 | -1.33 -1.35", "O11 | 0.92 0.52 4.58 | 0.00 0.01 -0.07 | 0.00 0.00 | -1.34 -1.32"]}, "curves_in_HSE06": {"columns": "x | Q in u½Å | the cell's energy in eV above its own minimum, of Li_Zn–v_Zn(-2) | of Li_Zn–v_Zn(-3). Brackets mark a point that the curve leaves out, as one charge's electrons are changing their state there or before it, and a dash one that wasn't obtained.", "points": ["-1.54 | -5.47 | 2.638 | (6.089)", "-1.17 | -4.16 | 1.430 | 4.574", "-0.79 | -2.81 | 0.618 | 3.282", "-0.39 | -1.38 | 0.144 | 2.126", "0.00 | 0.00 | 0.000 | 1.200", "0.25 | 0.89 | 0.058 | 0.720", "0.50 | 1.77 | 0.230 | 0.343", "0.75 | 2.66 | 0.510 | 0.093", "1.00 | 3.55 | (0.816) | 0.000", "1.31 | 4.66 | (1.129) | 0.179", "1.56 | 5.54 | – | 0.638", "1.80 | 6.39 | – | 1.444", "2.02 | 7.19 | – | 2.655"]}, "host_crystal": {"primitive_cell_Å": ["6.6346 0.0248 0.0275", "-1.6479 2.8543 0.0000", "1.6985 0.9806 8.6074"], "supercell_matrix": [[-2, -3, 1], [0, 3, -1], [-1, -3, -1]], "nearest_image_Å": 13.2, "means_over_directions_in_r²SCAN": {"optical_permittivity": 4.05, "static_permittivity": 11.9, "mean_longitudinal_optical_phonon_meV": 70}, "masses_of_one_band_and_valley_in_HSE06": {"electron": {"density_of_states": 0.25, "harmonic_mean": 0.25}, "hole": {"density_of_states": 2.1, "harmonic_mean": 1.7}}}, "notes_on_the_results": {"notes_with_values_in_HSE06_unless_they_name_another_method": ["In the search for starts this pair at -2 and -3 lay above its separated parts at every Fermi level, so there it isn't bound, and would last only while they can't move.", "In HSE06 the carrier changes its orbital on the defect between the minima. The curves keep to one orbital, so barriers beyond that change are less sure."]}, "run_times": ["HSE06 relaxation and search for lower electronic states in our DFT code, 3 runs (167 atoms): 27 to 48 s each on one H100.", "HSE06 in our DFT code: both charges' relaxations, the points of both curves, and the searches for lower electronic states (167 atoms): 216 s on one H100.", "HSE06 relaxation of the perfect supercell, and band edges in the primitive cell, in our DFT code (168 atoms): 20 s on one H200.", "HSE06 electron–phonon couplings with the band edges in our DFT code (167 atoms): 166 s on one H100.", "DD-r²SCAN in our DFT code: both charges' relaxations, the points of both curves, and the searches for lower electronic states (167 atoms): 294 s on one H100.", "DD-r²SCAN relaxation of the perfect supercell, and band edges in the primitive cell, in our DFT code (168 atoms): 27 s on one H200.", "HISS in our DFT code: both charges' relaxations, the points of both curves, and the searches for lower electronic states (167 atoms): 300 s on one H100.", "HISS relaxation of the perfect supercell, and band edges in the primitive cell, in our DFT code (168 atoms): 41 s on one H200.", "r²SCAN in our DFT code: both charges' relaxations, the points of both curves, and the searches for lower electronic states (167 atoms): 1,180 s on 32 vCPUs (AMD EPYC 9755).", "r²SCAN relaxation of the perfect supercell, and band edges in the primitive cell, in our DFT code (168 atoms): 18 s on 32 vCPUs (AMD EPYC)."]}